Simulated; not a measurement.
{"formula": "Y6WTe2", "space_group": "P-62m", "property": "optical response and colour of a metal", "method": {"name": "r²SCAN+rVV10", "program": "dft", "known_error": "In our tests on 21 metals, its reflectance near 633 nm missed the measured one by 4 percentage points in the median, but by 19 to 28 in copper, TiN and AuAl₂, and in an earlier test by 38 in VN."}, "notes": ["The spectrum is that of independent particles, without local fields or spin–orbit coupling. The free electrons' damping isn't calculated, but taken as 0.1 eV. The transitions between bands are smeared by 0.1 eV, and their lifetimes, which would smooth peaks and dips, are left out.", "A reflectance is a flat surface's at normal incidence, and the colour is that of its mirror reflection in daylight. They and ε are means over polarisations. The film is free-standing and has that mean ε, and the sunlight is AM1.5G. The sphere is far smaller than the wavelength, and a value for a range is a mean over photon energy.", "The lowest plasmon is taken as the first energy at which ε₁ rises through zero with an ε₂ under 2, or under 5 if that zero is sharp. The strongest peak of energy loss can lie far higher. Over 8 eV ε₁ often grazes zero, so the plasmon can be many eV wide, and another zero could have counted. Its energy hasn't been tested against measurement."], "structure": {"cell": {"a": 8.205, "c": 4.275}, "sites": [["Y", "3f", 0.3929, 0, 0], ["Y", "3g", 0.7628, 0, 0.5], ["W", "1a", 0, 0, 0], ["Te", "2d", "1/3", "2/3", 0.5]], "relaxed_in": "r²SCAN+rVV10", "starting_structure": "a calculated one from the Open Quantum Materials Database"}, "values": {"unscreened_plasma_energy_of_free_electrons_eV": 2.05, "least_unscreened_plasma_energy_over_polarisations_eV": 1.91, "polarisation_of_plasmon_and_onset": "along c", "lowest_plasmon_eV": 14.63, "interband_onset_eV": null, "reflectance_percent": {"450 nm": 41, "550 nm": 53, "633 nm": 58, "650 nm": 59}, "permittivity_at_633_nm": {"ε1": -4.9, "ε2": 20}, "interband_ε2": {"0.5 eV": 41, "0.75 eV": 45, "1 eV": 25, "1.25 eV": 23, "1.5 eV": 20, "2 eV": 18, "3 eV": 9.3, "5 eV": 8.3}, "plasmonic_quality_−ε1/ε2_at_633_nm": 0.25, "colour_CIELAB": {"L*": 78, "a*": -1, "b*": 12, "C*": 12}, "sunlight_absorbed_by_an_opaque_piece_percent": 47, "daylight_through_a_10_nm_film_percent": 30, "width_of_hyperbolic_range_eV": 0.0, "absorption_of_a_small_sphere_in_water_um2_per_um3": {"400 to 700 nm": 21, "700 to 1350 nm": 5.2}, "mean_interband_ε2_from_800_to_2500_nm": 31}, "ground_state": {"method": "r²SCAN+rVV10", "program": "dft", "energy_above_hull_meV_per_atom": 108, "magnetic_order": "none"}, "notes_on_the_results": {"notes": ["The free electrons' plasma energy is 2.05 eV (1.9 across c and 2.3 along c). The plasmon is given for light polarised along c, where the crystal conducts best. That polarisation's ε₁ first rises through zero at 0.29 eV, but with an ε₂ of 50 that is too damped to count as a plasmon. The lowest zero that is sharp, or has little loss, is the plasmon at 14.63 eV.", "Up to 8 eV, the mean ε₂ of the transitions between bands has local peaks of 50 at 0.6 eV and 28 at 1.7 eV. For light polarised along c, the ε₂ of the transitions between bands is already over 1 at 0.3 eV, the lowest energy that is looked at, so no onset is given. A clear window, in which it stays under 1 just above the plasmon, is looked for only where the plasmon lies under 5 eV.", "At 633 nm, depending on the polarisation, it reflects 61% across c and 52% along c, a contrast of 10 points by the unrounded values.", "The absorption of a small sphere of it in water has no strong, clear peak between 0.5 and 5 eV, but rises to 52 μm² per μm³ by 5 eV. The sphere's plasmon needs ε₁ near −3.5 and a small ε₂.", "From 0.72 eV to 0.97 eV, ε₁ is negative for one polarisation and positive for another, and that is the widest of several such stretches. But to count as hyperbolic it has to be larger in size than ε₂ in both, and no such range is 0.05 eV wide. Within that stretch it comes nearest at 0.76 eV, where ε is 6.1 + 44i across c and −7.0 + 48i along c."]}, "run_times": {"this_property": ["r²SCAN+rVV10 single point with independent-particle optics (9 atoms, 270 k-points, 161 bands, k·p interpolation between the k-points): 93 s on 4 vCPUs (AMD EPYC)."]}}